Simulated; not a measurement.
{"formula": "TaRuSb", "space_group": "F-43m", "property": "phonon spectrum", "method": {"name": "harmonic phonons by finite displacements in r²SCAN", "program": "The DFT code for the forces and phonopy 4.13 for the interpolation, with our own scripts for the force constants and sums", "known_error": "In our tests of r²SCAN on insulators without moments, the highest optical frequency at Γ, without any longitudinal shift, was typically 1.3% from the measured one (91 crystals) and the entropy at 298 K 1.2% (62), with nine in ten within about 6 and 4%, but one soft polar mode was 30% too low."}, "notes": ["The force constants are from frozen waves at 8 distinct wavevectors, on a superlattice that is at least 17 Å across.", "The LO–TO splitting is from Born charges and ε∞ found by perturbation theory with r²SCAN.", "The optical frequencies at Γ are without the shift of the longitudinal modes.", "The sums over the modes are given whether or not the crystal survives to each temperature, and leave out anharmonicity and thermal expansion.", "An instability between the calculated wavevectors could be missed, as could a weak one to a uniform strain.", "The Debye temperature is that of a Debye spectrum with the same mean frequency, and can lie far from the usual one, which rests on the sound waves.", "The dispersion's lines are in the reciprocal axes of the conventional cell, and run from Γ up to the wave that doubles the primitive cell. A point with * is interpolated, which is least sure for the lowest branches, and can make a real mode imaginary. At ζ = 0 the longitudinal modes have their shift for that direction.", "The values leave out spin–orbit coupling."], "caution": "The crystal's structure or ground state is in some doubt; see the notes after the results.", "structure": {"cell": {"a": 6.153}, "sites": [["Ta", "4a", 0, 0, 0], ["Ru", "4c", 0.25, 0.25, 0.25], ["Sb", "4b", 0.5, 0.5, 0.5]], "relaxed_in": "r²SCAN", "starting_structure": "a calculated one from the Materials Project"}, "values": {"has_imaginary_modes": false, "highest_frequency_cm-1": 293, "optical_frequencies_at_gamma_cm-1": [162, 162, 162, 233, 233, 233], "highest_longitudinal_frequency_at_gamma_cm-1": 293, "frequencies_at_zone_boundary_cm-1": {"L": [104, 104, 146, 146, 161, 182, 228, 228, 247], "X": [108, 108, 116, 158, 158, 206, 224, 224, 261]}, "dispersion_cm-1": {"(ζ, 0, 0)": {"ζ = 0": [0, 0, 0, 162, 162, 167, 233, 233, 293], "ζ = 1/4*": [35, 35, 68, 162, 165, 165, 231, 231, 291], "ζ = 1/2": [68, 68, 124, 152, 170, 170, 226, 226, 285], "ζ = 3/4*": [95, 95, 124, 166, 166, 183, 224, 224, 272], "ζ = 1": [108, 108, 116, 158, 158, 206, 224, 224, 261]}, "(ζ, ζ, 0)": {"ζ = 0": [0, 0, 0, 162, 162, 167, 233, 233, 293], "ζ = 1/4*": [49, 50, 94, 158, 164, 171, 229, 233, 283], "ζ = 1/2": [95, 99, 143, 145, 165, 182, 226, 230, 256], "ζ = 3/4*": [114, 120, 125, 141, 169, 198, 222, 225, 250], "ζ = 1": [108, 108, 116, 158, 158, 206, 224, 224, 261]}, "(ζ, ζ, ζ)": {"ζ = 0": [0, 0, 0, 162, 162, 167, 233, 233, 293], "ζ = 1/8*": [30, 30, 59, 162, 162, 169, 232, 232, 288], "ζ = 1/4": [61, 61, 112, 160, 160, 172, 231, 231, 276], "ζ = 3/8*": [90, 90, 149, 153, 153, 176, 228, 228, 258], "ζ = 1/2": [104, 104, 146, 146, 161, 182, 228, 228, 247]}}, "density_of_states": {"bin_width_cm-1": 20, "percent_of_modes": [0, 1, 1, 3, 6, 13, 9, 13, 15, 6, 2, 21, 7, 4, 1]}, "mean_frequency_cm-1": 170, "mean_frequency_by_element_cm-1": {"Ta": 140, "Ru": 205, "Sb": 165}, "debye_temperature_of_the_mean_frequency_K": 326, "widest_gap_cm-1": 13, "branch_groups": [{"branches": 8, "range_cm-1": [0, 233], "kinetic_energy_percent": {"Ta": 37, "Sb": 36, "Ru": 27}}, {"branches": 1, "range_cm-1": [246, 293], "kinetic_energy_percent": {"Ru": 81, "Sb": 13}}], "zero_point_energy_meV_per_atom": 31.6, "vibrational_free_energy_meV_per_atom": {"50 K": 31, "100 K": 28, "200 K": 11, "298 K": -18, "600 K": -148, "1000 K": -380}, "vibrational_entropy_J_per_K_mol_atoms": {"50 K": 2.5, "100 K": 10.0, "200 K": 23.2, "298 K": 32.3, "600 K": 49.2, "1000 K": 61.8}, "isochoric_heat_capacity_J_per_K_mol_atoms": {"50 K": 6.2, "100 K": 15.5, "200 K": 21.8, "298 K": 23.5, "600 K": 24.6, "1000 K": 24.8}, "isochoric_specific_heat_at_298_K_J_per_g_K": 0.174, "mean_on_site_force_constant_N_per_m": {"Ta": 228, "Ru": 271, "Sb": 214}, "rms_displacement_along_one_axis_at_298_K_Å": {"Ta": 0.057, "Ru": 0.057, "Sb": 0.061}, "rms_displacement_along_one_axis_at_0_K_Å": {"Ta": 0.027, "Ru": 0.031, "Sb": 0.031}}, "ground_state": {"method": "r²SCAN", "program": "dft", "energy_above_hull_meV_per_atom": 0, "magnetic_order": "none"}, "notes_on_the_results": {"notes": ["The zone's boundary is listed only where a wave doubles the cell. The softest mode there has 43% of its kinetic energy on Ta, 28% on Ru and 28% on Sb, and moves the atoms mostly across the wavevector.", "The remaining notes are on the crystal's structure and ground state.", "Without spin–orbit coupling, a narrow gap in r²SCAN of a compound of Sb, Te, Hg or Tl can be too wide as well as too narrow."]}, "run_times": {"this_property": ["r²SCAN single point, 8 runs: from 4 s (3 atoms, 8×8×8 k-mesh) to 29 s (6 atoms, 256 k-points) on 4 vCPUs (AMD EPYC), summing to 2.2 min.", "r²SCAN single point, 16 runs (12 atoms, 128 k-points): 13 to 19 s each on 16 vCPUs (AMD EPYC), summing to 4.3 min.", "r²SCAN DFPT permittivity and Born charges with their ground state (3 atoms, 6×6×6 k-mesh, further k-points of its own for the field's response): 7 s on 4 vCPUs (AMD EPYC).", "phonopy, phonon spectrum and thermal properties from given force constants (3 atoms): 2 s on 4 vCPUs (AMD EPYC).", "phonopy, phonon density of states from given force constants (3 atoms): 2 s on 4 vCPUs (AMD EPYC).", "phonopy, phonon dispersion from given force constants (3 atoms): 2 s on 4 vCPUs (AMD EPYC).", "Together these used 78 vCPU-minutes."]}}